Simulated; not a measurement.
{"fragment": "Ti(CH3CH(CH3)O)2", "formula": "TiC6H14O2", "face": "Al₃Ti(110)", "about": "Part of a network of reactions for the thermal atomic layer deposition of Al3Ti on itself. The slab was cut from the crystal at rev-vdW-DF2's lattice (a = 3.833, c = 8.610 Å), and is 8.1 Å thick, with its lowest 57% of atoms held and Al outermost. In rev-vdW-DF2 it had the lowest surface energy of 23 endings of 9 low-index faces that aren't polar, each in its smallest cell, at chemical potentials midway between those of the film's equilibria with its two neighbouring solids. In rev-vdW-DF2's tests of this slab with Cl, CO and an adatom, a finer k-mesh than the energies' moved an energy of adsorption by up to 0.03 eV (1.9%), a wider cell (where the site was the same) by 0.007 eV (0.5%), and more held layers by 0.07 eV (4.5%), where the percentages are of those energies' mean size.", "method": "Plane-wave PAW DFT. rev-vdW-DF2 made the structures and vibrations, from starts that learned potentials proposed, and r²SCAN+rVV10, optB88-vdW and RPBE are single points on those structures. optB88-vdW is close kin to rev-vdW-DF2, so their agreement shows little, and RPBE has no dispersion, so it binds large fragments too weakly. A star marks what is adsorbed. Each fragment is alone in its cell on a clean face, where a film that grows is crowded and rough. Energies are electronic, with no zero-point energy unless they say so. The slab is Al66Ti18, with its lowest 48 atoms held, in a cell of 1.40 nm² by 25 Å, with a dipole correction. Its k-mesh is 2×2 shifted for structures and 3×3 shifted for energies, which are extrapolated from a Gaussian smearing of 0.2 eV. Each energy had a search for lower electronic states. rev-vdW-DF2's also tested for a magnet, and the other methods have spin only where it found one. Free molecules and solids were relaxed in rev-vdW-DF2 too, in cells and meshes of their own, and each method has one cutoff for them and the slab. Atoms count as bonded within 1.22 times the sum of their covalent radii plus 0.1 Å, and hollows of different stacking aren't told apart. Wavenumbers are with the slab held still, so by the reduced mass the stretch of a bond to one of its atoms is too low, by up to about half where that atom is much the lighter.", "search": "The learned potential PET-MAD relaxed 112 starts, which were made by docking it at random sites. It then tried 96 changes to the lowest. Another learned potential relaxed 144 more starts. DFT relaxed 5 of the proposed structures.", "known_errors": ["Against 9 binding energies of H, O and small molecules on Ru, Rh and Ir, derived from measurements, the mean absolute error was 0.33 eV (29% of the mean size) in rev-vdW-DF2, 0.49 (43%) in r²SCAN+rVV10, 0.33 (29%) in optB88-vdW and 0.29 (25%) in RPBE. In rev-vdW-DF2, all of them were too strong. RPBE's error is mostly that of NH₃ and two alkanes, which it binds too weakly or not at all. In rev-vdW-DF2, 7 differences between them of over 0.2 eV (0.61 on average) were 25% off, and 100% had the right sign. So rev-vdW-DF2 missed our pass mark (0.2 eV and 25%, with differences under 50% off and 85% right in sign). Trends between faces are barely tested. No measured case had a halogen, a precursor or a large ligand, or was on Mo or a compound.", "In all 26 whole reactions that were checked against tabulated enthalpies (of metal halides, carbonyls and RuO₄), all four methods put the way from the gaseous precursor to the film too far uphill, by a mean 1.6 to 1.9 eV a molecule (47% to 57% of the mean size). Their spread doesn't show this error, and how it's shared among the steps is unknown.", "A random 75 early fragments were searched again, about three times as hard and from another seed. In rev-vdW-DF2 that found a state over 0.1 eV lower (3% of a mean formation energy) in 6 of them, by at most 0.8 eV. The larger ones among them had had about 50 to 65 starts on PET-MAD, where later ones have 112."], "formation_energy_eV": {"reaction": "Ti(solid) + 6 CH4(g) + 2 H2O(g) → Ti(CH3CH(CH3)O)2* + 7 H2(g)", "rev-vdW-DF2": 0.53, "r²SCAN+rVV10": 0.68, "optB88-vdW": 0.23, "RPBE": 2.8, "range": "2.57 eV, 242% of their mean size (0.45 eV without RPBE)", "signs": "agree"}, "in_rev-vdW-DF2": {"bonded": "Ti to 4 Al and 1 Ti; O to 1 Al (×2)", "bonds_to_the_slab_Å": {"Ti1–Ti(s)": [2.61], "Ti1–Al(s)": [2.83, 2.83, 2.84, 2.84], "O12–Al(s)": [1.93], "O23–Al(s)": [1.93]}, "own_bonds_Å": {"C2–C6": 1.52, "C6–C8": 1.52, "Ti1–O12": 1.97, "C6–O12": 1.45, "C13–C17": 1.52, "C17–C19": 1.52, "Ti1–O23": 1.97, "C17–O23": 1.45}, "bader_charge_e": -0.57, "bader_charges_e": {"Ti1": 1.07, "C2": 0.02, "C6": 0.47, "C8": 0.01, "O12": -1.32, "C13": 0.01, "C17": 0.47, "C19": 0.02, "O23": -1.32}, "work_function_eV": {"clean": 4.3, "with_it": 3.35}, "d_band_centre_of_the_bonded_atoms_when_clean_eV": 1.23, "moment_of_the_cell_μB": 0.47, "largest_move_of_a_slab_atom_Å": 0.13, "structure_Å": "Ti1 0.00 0.00 1.28; C2 2.12 -2.83 3.61; H3 2.89 -2.94 4.40; H4 1.13 -2.93 4.07; H5 2.26 -3.64 2.88; C6 2.25 -1.47 2.94; H7 3.25 -1.39 2.45; C8 2.08 -0.30 3.89; H9 1.11 -0.36 4.41; H10 2.87 -0.30 4.65; H11 2.14 0.66 3.34; O12 1.27 -1.38 1.88; C13 -2.09 0.33 3.90; H14 -2.18 -0.63 3.35; H15 -2.87 0.36 4.67; H16 -1.11 0.36 4.40; C17 -2.23 1.51 2.95; H18 -3.24 1.46 2.47; C19 -2.06 2.86 3.62; H20 -1.05 2.93 4.06; H21 -2.81 2.99 4.41; H22 -2.18 3.67 2.88; O23 -1.27 1.38 1.88; Ti(s) 0.00 0.00 -1.33; Al(s) -1.38 -2.14 0.02; Al(s) 1.38 2.13 0.02; Al(s) 1.41 -2.17 0.12; Al(s) -1.41 2.17 0.12"}, "doubts": ["Some of these results are doubtful; see the notes after them."], "notes_on_the_results": {"doubts": ["It has a moment in r²SCAN+rVV10 that differs from rev-vdW-DF2's by over 2 μB, so that energy may include the slab's own magnetism."]}, "run_times": ["a search for a fragment's poses with the learned potential PET-MAD (107 atoms): 957 s on 16 vCPUs (AMD EPYC).", "relaxations with a learned potential, and not DFT (107 atoms): 27 s on one shared H100.", "rev-vdW-DF2 relaxation of a slab, 6 runs (84 to 107 atoms): 22 to 2,353 s each on 16 vCPUs (AMD EPYC, Intel Xeon).", "rev-vdW-DF2 single point on a slab, with a search for lower electronic states, 2 runs (84 atoms): 16 to 228 s each on 16 vCPUs (AMD EPYC).", "r²SCAN+rVV10 single point on a slab, with a search for lower electronic states (84 atoms): 87 s on 16 vCPUs (AMD EPYC).", "optB88-vdW single point on a slab, with a search for lower electronic states (84 atoms): 23 s on 16 vCPUs (AMD EPYC).", "RPBE single point on a slab, with a search for lower electronic states (84 atoms): 21 s on 16 vCPUs (AMD EPYC).", "rev-vdW-DF2 single point on a slab, with a search for lower electronic states (107 atoms): 127 s on 32 vCPUs (AMD EPYC).", "rev-vdW-DF2 force constants of an adsorbate by finite differences in the DFT code, 4 runs (107 atoms): 605 to 1,695 s each on 16 vCPUs (AMD EPYC).", "r²SCAN+rVV10 single point on a slab, with a search for lower electronic states (107 atoms): 732 s on 32 vCPUs (AMD EPYC).", "optB88-vdW single point on a slab, with a search for lower electronic states (107 atoms): 108 s on 32 vCPUs (AMD EPYC).", "RPBE single point on a slab, with a search for lower electronic states (107 atoms): 113 s on 32 vCPUs (Intel Xeon)."]}